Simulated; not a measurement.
{"formula": "CoN2F2", "space_group": "P-3m1", "property": "electric field gradients and quadrupole couplings", "method": {"name": "r²SCAN+rVV10", "program": "dft", "known_error": "In our tests on 74 crystals, none a known magnet or with a U, 83 quadrupole couplings lay typically 10% from the measured ones, but small ones can be far off, and in four salts with nearly degenerate d orbitals Fe's Mössbauer splittings were mostly 1.6 to 3 times too large."}, "notes": ["The gradients are for atoms at rest. Vzz is the tensor's principal value of largest size. A coupling is the size of eQVzz/h, for the isotope's tabulated quadrupole moment Q (Stone, IAEA, INDC(NDS)-0833, 2021).", "The gradients are those of the magnetic state, whose order, uneven filling of the orbitals or slight distortion can give a site a gradient or an asymmetry that the structure's symmetry forbids. Where it makes a site's atoms differ, the largest is given. An NQR line leaves out the hyperfine field of that order, which would split it.", "The remaining notes are on the crystal's structure and ground state.", "Without a U, the gap in r²SCAN+rVV10 of a compound with moments on an open d shell can be several times too narrow.", "r²SCAN+rVV10 can choose the wrong magnetic order, or give one to a crystal that really has none."], "values": {"sites": {"Co": {"Vzz_1e21_V_per_m2": 9.1, "asymmetry": 0.01, "Vzz_axis": "along c", "isotope": "59Co", "quadrupole_coupling_size_MHz": 92.4, "highest_NQR_line_MHz": 19.8}, "N": {"Vzz_1e21_V_per_m2": -11.5, "asymmetry": 0.0, "isotope": "14N", "quadrupole_coupling_size_MHz": 5.68, "highest_NQR_line_MHz": 4.26}, "F": {"Vzz_1e21_V_per_m2": -4.42, "asymmetry": 0.07}}}, "structure": {"cell": {"a": 3.197, "c": 7.674}, "sites": [["Co", "1a", 0, 0, 0], ["N", "2c", 0, 0, 0.4288], ["F", "2d", "1/3", "2/3", 0.1176]], "relaxed_in": "r²SCAN+rVV10", "starting_structure": "a calculated one from the Alexandria database"}, "ground_state": {"method": "r²SCAN+rVV10", "program": "dft", "energy_above_hull_meV_per_atom": 69, "magnetic_order": "antiferromagnetic"}, "notes_on_the_results": {"notes": ["By Löwdin's projections, Co's d orbitals hold 7.22 electrons, and dxy + dx²−y² − (dxz + dyz)/2 − dz² is +0.17, with z along the axis of Vzz. These counts move charge from anions to cations, so they compare only between sites with like neighbours, and to about 0.03 electron. A positive imbalance makes Vzz more positive, but uneven p orbitals, which aren't counted, often outweigh it.", "The remaining notes are on the crystal's structure and ground state.", "The crystal's relaxation began in space group C2/m with 5 atoms in the primitive cell, and ended within 0.03 Å of the higher symmetry of space group P-3m1."]}, "run_times": {"this_property": ["r²SCAN+rVV10 single point with electric field gradients (20 atoms, 144 k-points, spin-polarised): 61 s on 16 vCPUs (AMD EPYC).", "r²SCAN+rVV10 single point (20 atoms, 144 k-points, spin-polarised): 52 s on 16 vCPUs (AMD EPYC).", "Together these used 30 vCPU-minutes."]}}